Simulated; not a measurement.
{"formula": "Cu12Sb4S13", "space_group": "I-43m", "property": "the band gap in the modified Becke–Johnson potential, a semilocal stand-in for a hybrid", "method": {"name": "the mBJ potential, starting from the crystal as relaxed in r²SCAN", "program": "VASP 6.6.1", "run_in": "mBJ", "in_general": "Tran and Blaha's potential (2009) is made for gaps. It is self-consistent on the ground state's structure and magnetic order, without spin–orbit coupling. In our tests against measured gaps, it erred by 0.2 eV without bias for 29 common s–p semiconductors, where r²SCAN was 0.55 too low. mBJ averaged 0.7 too low for wide-gap insulators, 0.4 for empty d shells and 1.3 for copper(I). Open d shells can be far off. VASP gives the potential and its levels, and our own scripts find the band edges.", "caveats": ["The ground state's runs didn't search the filling of the open d or f shell, so a state of lower energy, perhaps with a gap, may have been missed.", "The authors of mBJ fitted its two parameters to the measured band gaps of 23 solids, and this crystal may have been among them."]}, "structure": {"cell": {"a": 10.306}, "sites": [["Cu", "12d", 0.25, 0.5, 0], ["Cu", "12e", 0.2222, 0, 0], ["Sb", "8c", 0.2286, 0.2286, 0.2286], ["S", "2a", 0, 0, 0], ["S", "24g", 0.1163, 0.1163, 0.635]], "relaxed_in": "r²SCAN", "starting_structure": "a measured one from the Crystallography Open Database"}, "values": {"band_gap_in_mBJ_in_eV": 0, "excess_of_the_least_direct_gap_over_the_band_gap_in_mBJ_in_eV": null}, "notes_on_the_results": {"notes": ["Band gap in mBJ, by VASP, on the structure and in the magnetic order that r²SCAN gave: none, so it is a metal. It is a half-metal, with a gap of 1.63 eV in the majority spin. It keeps the ground state's symmetry and order of moments, so a gapped state with the orbitals or the charges ordered otherwise would be missed.", "The potential's strength c, which follows from the cell's mean of |∇ρ|/ρ, is 1.25. Becke and Johnson's own potential has c = 1.", "Band gap in r²SCAN itself, by our DFT code in the ground state: none, so it is a metal.", "Moments within atomic spheres in mBJ: Cu 0.04 to 0.18 μB (r²SCAN has 0.04 to 0.15)."]}, "run_times": {"this_calculation": ["VASP, mBJ ground state and band-edge search, including its r²SCAN start (29 atoms, 4×4×4 k-mesh, spin-polarised): 95 min on 16 vCPUs (AMD EPYC)."]}}